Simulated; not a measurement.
{"material": "ZrOs on InGaP₂(001)", "family": "metallic compounds on III–V and II–VI semiconductors", "design": {"semiconductor": "InGaP2", "face": "(001)", "contact": "ZrOs"}, "name": "ZrOs on InGaP₂(001)", "semiconductor": "InGaP2", "semiconductor_face": "(001)", "contact": "ZrOs", "contact_structure": "relaxed from COD 1523503", "contact_space_group": "Pm-3m", "spin": "none, so any magnetic order is left out", "terminating_element": null, "segregated_element": null, "method": "Periodic cells of alternating semiconductor and contact, each with two interfaces and its own orientation of the contact, which takes the strain. The learned potential PET-MAD chose each cell's endings and arrangement. Our DFT code then relaxed all but the semiconductor's middle in r²SCAN (PAW, 480 eV). A barrier joins r²SCAN's Fermi level to the bulk's HSE06 band edges through the electrostatic potential in that middle, with spin–orbit coupling in the valence edge. It and the interface energy are means of the cell's two interfaces. The interface energy is against the bulk semiconductor and the strained contact, whose strain energy is the learned potential's, at the chemical potentials given, which are in the middle of any range that is left free, and against the pure element for any added atoms. That with no reservoir has each cell at the potentials that favour it least, of those that the two crystals allow with the difference between the two mixed elements held as given. A relaxation has settled once its forces are under 0.12 eV/Å and the next step promises under 0.03 eV, or once they are under 0.35 eV/Å and two steps have gained under 0.03 eV.", "check_against_measurements": {"summary": "This method failed its comparison with measurements on such contacts. Against 47 published barriers of cleanly laid contacts on III–V crystals, nearly all pure metals and two on an antimony-covered face, it was 0.30 eV off (root mean square), and 0.19 eV too low on average. The difference between two contacts on one crystal was 0.22 eV off, which is worse than the 0.17 eV of predicting none, though the difference between two semiconductors under one metal did beat that. These compounds, the ordered alloys and interface energies are unchecked. So these values are this method's, and aren't known to be a real contact's.", "properties": {}}, "notes": ["every interface is clean and at 0 K; the search lets the outer 3 to 4 Å of each crystal mix, which for a reactive metal can take up most or all of the contact, as that may be only 11 Å thick", "the search is short and can miss the lowest arrangement, and the barriers have no image lowering or band bending", "the k-mesh is shifted to leave out the zone's centre, so states at a band's very edge aren't sampled; a negative barrier means that the Fermi level lies in the band, and its size is rough", "VASP supplied the band edges' small steps from the k-mesh to the true extrema, and the spin–orbit shift", "the two mixed elements' chemical potentials differ as the energies of formation of InP and GaP do, or as nearly as the contact allows", "InGaP₂ is an ordered crystal, which stands for the alloy with equal parts"], "caution": "Some of these results are doubtful; see the notes after them.", "electron_barrier_eV": 0.73, "hole_barrier_eV": 1.0, "hse06_band_gap_eV": 1.73, "interface_energy_J_per_m2": 0.38, "interface_energy_with_no_reservoir_J_per_m2": 1.0, "values_are": "means over the cells", "cells_without_a_result": 0, "barrier_standard_error_eV": 0.12, "barrier_standard_error_is": "from the difference between a cell's two interfaces", "chemical_potentials_against_the_elements_eV": {"In": -0.35, "Ga": -0.64, "P": -0.35, "Zr": -0.63, "Os": -0.63}, "cells": [{"contact_face": "(111)", "contact_strains_percent": [3.8, -0.1], "area_angstrom2": 96.1, "formula": "Ga23In24Os30P53Zr38", "electron_barrier_eV": 0.6, "hole_barrier_eV": 1.14, "interface_energy_J_per_m2": 0.29, "k_mesh": [4, 2, 1], "largest_force_eV_per_angstrom": 0.067, "relaxation_settled": true, "thickest_mixed_layer_angstrom": 2.2, "contact_atoms": 68, "contact_atoms_over_3.6_angstrom_from_the_semiconductors": 34, "structure_from_the_learned_potential": {"lattice_angstrom": [[-8.004, 0.0, 0.0], [-4.002, -12.006, 0.0], [2.145, 3.571, 36.437]], "species": ["Os", "Os", "Os", "Os", "Os", "Zr", "Zr", "Zr", "Zr", "Zr", "Os", "Os", "Os", "Os", "Os", "Zr", "Zr", "Zr", "P", "Zr", "P", "P", "Zr", "P", "Zr", "P", "P", "Zr", "In", "In", "In", "In", "In", "In", "P", "P", "P", "P", "P", "P", "Ga", "Ga", "Ga", "Ga", "Ga", "Ga", "P", "P", "P", "P", "P", "P", "In", "In", "In", "In", "In", "In", "P", "P", "P", "P", "P", "P", "Ga", "Ga", "Ga", "Ga", "Ga", "Ga", "P", "P", "P", "P", "P", "P", "In", "In", "In", "In", "In", "In", "P", "P", "P", "P", "P", "P", "Ga", "Ga", "Ga", "Ga", "Ga", "Ga", "P", "P", "P", "P", "P", "P", "In", "In", "In", "In", "In", "In", "P", "P", "P", "P", "P", "P", "Ga", "Ga", "Ga", "Ga", "P", "Ga", "Zr", "Zr", "P", "P", "P", "Zr", "Zr", "P", "Zr", "Zr", "Os", "Os", "Os", "Os", "Os", "Zr", "Zr", "Zr", "Zr", "Zr", "Os", "Os", "Os", "Os", "Os", "Zr", "Zr", "Zr", "Zr", "Zr", "Os", "Os", "Os", "Os", "Os", "Zr", "Zr", "Zr", "Zr", "Zr", "Os", "Os", "Os", "Os", "Os", "Zr", "Zr", "Zr", "Zr", "Zr"], "cartesian_positions_angstrom": [[-6.697, -8.729, -15.89], [-2.729, -1.498, -15.805], [-6.768, -3.923, -15.781], [-10.703, -11.107, -15.777], [-2.753, -6.301, -15.778], [-8.108, -6.245, -15.006], [-8.046, -1.478, -14.954], [-3.998, -8.704, -14.902], [-8.044, -11.141, -14.846], [-4.128, -3.94, -14.779], [-5.536, -6.484, -14.062], [-9.182, -8.771, -14.044], [-5.495, -1.701, -14.009], [-5.37, -10.964, -14.033], [-1.471, -3.83, -14.011], [-2.301, -1.252, -12.909], [-6.95, -3.783, -12.852], [-2.472, -6.213, -12.856], [-7.532, -7.458, -12.814], [-10.914, -11.25, -12.797], [-4.601, -0.461, -12.284], [-10.564, -8.76, -12.104], [-5.146, -8.402, -12.114], [-4.893, -5.422, -12.079], [-7.865, -9.988, -11.938], [-1.42, -3.788, -11.645], [-5.348, -11.102, -11.648], [-3.999, -3.11, -11.378], [-6.422, -1.807, -10.236], [-9.825, -6.113, -9.99], [-1.907, -1.531, -9.867], [-10.306, -10.663, -9.859], [-5.813, -6.426, -9.768], [-5.955, -9.425, -9.477], [-4.15, -2.081, -8.606], [-8.162, -10.042, -8.457], [-7.894, -5.978, -8.368], [-3.813, -5.973, -8.302], [-8.039, -1.923, -8.261], [-3.978, -9.989, -8.106], [-8.014, -7.988, -7.056], [-8.004, -3.98, -7.025], [-3.91, -7.919, -6.93], [-3.992, -3.961, -7.076], [-8.063, -12.074, -7.164], [-0.054, -0.008, -6.882], [-9.934, -7.998, -5.677], [-2.006, -3.988, -5.735], [-5.991, -8.008, -5.74], [-5.986, -3.991, -5.744], [-9.991, -12.021, -5.724], [-6.11, -12.023, -5.729], [-10.005, -10.005, -4.164], [-2.001, -6.003, -4.164], [-6.003, -10.005, -4.164], [-6.003, -6.003, -4.164], [-6.003, -2.001, -4.164], [-2.001, -2.001, -4.164], [-8.004, -10.005, -2.616], [-8.004, -6.003, -2.616], [-4.002, -10.005, -2.616], [-4.002, -6.003, -2.616], [-4.002, -2.001, -2.616], [-8.004, -2.001, -2.616], [-8.004, -8.004, -1.308], [-8.004, -4.002, -1.308], [-4.002, -8.004, -1.308], [-4.002, -4.002, -1.308], [-8.004, -12.006, -1.308], [0.0, 0.0, -1.308], [-10.005, -8.004, 0.0], [-2.001, -4.002, 0.0], [-6.003, -8.004, 0.0], [-6.003, -4.002, 0.0], [-10.005, -12.006, 0.0], [-6.003, -12.006, 0.0], [-10.005, -10.005, 1.549], [-2.001, -6.003, 1.549], [-6.003, -10.005, 1.549], [-6.003, -6.003, 1.549], [-6.003, -2.001, 1.549], [-2.001, -2.001, 1.549], [-8.004, -10.005, 3.098], [-8.004, -6.003, 3.098], [-4.002, -10.005, 3.098], [-4.002, -6.003, 3.098], [-4.002, -2.001, 3.098], [-8.004, -2.001, 3.098], [-8.004, -8.004, 4.406], [-8.004, -4.002, 4.406], [-4.002, -8.004, 4.406], [-4.002, -4.002, 4.406], [-8.004, -12.006, 4.406], [0.0, 0.0, 4.406], [-10.018, -7.952, 5.725], [-2.009, -3.993, 5.746], [-5.987, -7.995, 5.74], [-6.013, -4.044, 5.704], [-10.028, -12.047, 5.676], [-5.959, -11.974, 5.725], [-9.969, -10.02, 7.144], [-6.1, -2.042, 7.217], [-5.784, -9.971, 7.31], [-1.938, -1.958, 7.276], [-6.027, -6.002, 7.314], [-2.141, -5.969, 7.34], [-7.921, -10.225, 8.57], [-4.053, -1.948, 8.663], [-8.09, -6.038, 8.872], [-7.992, -2.156, 8.883], [-4.12, -6.267, 8.995], [-3.743, -9.91, 9.02], [-4.246, -4.049, 9.573], [-8.288, -8.214, 9.613], [-7.662, -0.082, 9.826], [-10.647, -8.505, 10.844], [-1.893, -0.169, 10.954], [-8.249, -4.999, 11.003], [-7.976, -10.653, 11.153], [-3.92, -1.757, 11.277], [-6.126, -3.894, 11.361], [-6.436, -8.605, 11.433], [-2.443, -3.843, 11.432], [-8.418, -2.204, 11.826], [-4.345, -5.811, 11.903], [-6.087, -0.204, 11.855], [-4.553, -10.183, 12.12], [-8.601, -7.571, 12.345], [-9.87, -10.022, 13.182], [-1.788, -5.257, 13.173], [-5.843, -2.441, 13.192], [-1.943, -0.314, 13.286], [-5.788, -7.498, 13.334], [-7.054, -5.035, 13.875], [-3.145, -2.773, 14.028], [-7.212, -9.972, 14.124], [-3.181, -7.636, 14.11], [-7.258, -0.311, 14.228], [-8.522, -2.724, 14.976], [-4.478, -5.137, 14.948], [-4.562, -9.957, 15.039], [-8.522, -7.563, 15.04], [-4.526, -0.322, 15.089], [-5.863, -7.504, 15.99], [-1.809, -5.132, 15.903], [-5.848, -2.744, 15.924], [-1.918, -0.354, 16.031], [-9.88, -9.974, 15.994], [-7.184, -5.136, 16.824], [-3.197, -2.764, 16.864], [-7.247, -0.339, 16.938], [-7.22, -9.93, 16.905], [-3.2, -7.54, 16.881], [-4.578, -9.927, 17.851], [-8.541, -7.536, 17.814], [-4.523, -5.131, 17.815], [-8.55, -2.758, 17.802], [-4.568, -0.346, 17.812], [-5.901, -7.552, 18.769], [-1.85, -5.14, 18.748], [-5.915, -2.734, 18.712], [-1.929, -0.346, 18.811], [-9.9, -9.935, 18.762], [-7.289, -0.312, 19.662], [-7.234, -9.96, 19.715], [-3.231, -7.495, 19.651], [-7.188, -5.16, 19.656], [-3.243, -2.755, 19.663]]}, "structure_relaxed_in_r2scan": {"lattice_angstrom": [[-8.004, 0.0, 0.0], [-4.002, -12.006, 0.0], [2.077, 3.495, 36.524]], "species": ["Os", "Os", "Os", "Os", "Os", "Zr", "Zr", "Zr", "Zr", "Zr", "Os", "Os", "Os", "Os", "Os", "Zr", "Zr", "Zr", "P", "Zr", "P", "P", "Zr", "P", "Zr", "P", "P", "Zr", "In", "In", "In", "In", "In", "In", "P", "P", "P", "P", "P", "P", "Ga", "Ga", "Ga", "Ga", "Ga", "Ga", "P", "P", "P", "P", "P", "P", "In", "In", "In", "In", "In", "In", "P", "P", "P", "P", "P", "P", "Ga", "Ga", "Ga", "Ga", "Ga", "Ga", "P", "P", "P", "P", "P", "P", "In", "In", "In", "In", "In", "In", "P", "P", "P", "P", "P", "P", "Ga", "Ga", "Ga", "Ga", "Ga", "Ga", "P", "P", "P", "P", "P", "P", "In", "In", "In", "In", "In", "In", "P", "P", "P", "P", "P", "P", "Ga", "Ga", "Ga", "Ga", "P", "Ga", "Zr", "Zr", "P", "P", "P", "Zr", "Zr", "P", "Zr", "Zr", "Os", "Os", "Os", "Os", "Os", "Zr", "Zr", "Zr", "Zr", "Zr", "Os", "Os", "Os", "Os", "Os", "Zr", "Zr", "Zr", "Zr", "Zr", "Os", "Os", "Os", "Os", "Os", "Zr", "Zr", "Zr", "Zr", "Zr", "Os", "Os", "Os", "Os", "Os", "Zr", "Zr", "Zr", "Zr", "Zr"], "cartesian_positions_angstrom": [[-6.63, -8.677, -15.967], [-2.671, -1.444, -15.853], [-6.718, -3.873, -15.854], [-10.682, -11.061, -15.85], [-2.689, -6.242, -15.854], [-8.059, -6.172, -14.945], [-8.008, -1.431, -15.003], [-3.925, -8.679, -14.929], [-8.048, -11.128, -14.89], [-4.07, -3.855, -14.858], [-5.429, -6.487, -14.151], [-9.078, -8.675, -14.131], [-5.468, -1.656, -14.062], [-5.383, -10.883, -14.093], [-1.422, -3.802, -14.032], [-2.299, -1.203, -13.014], [-6.903, -3.651, -12.903], [-2.608, -6.166, -12.93], [-6.833, -8.31, -13.68], [-10.907, -11.231, -12.8], [-4.588, -0.462, -12.266], [-10.428, -8.727, -12.239], [-4.936, -8.391, -11.943], [-4.976, -5.437, -12.113], [-7.736, -10.03, -11.935], [-1.402, -3.866, -11.686], [-5.302, -11.078, -11.709], [-3.989, -3.111, -11.483], [-6.38, -1.931, -10.199], [-9.917, -6.136, -10.036], [-1.852, -1.648, -9.94], [-10.336, -10.736, -9.9], [-5.926, -6.375, -9.79], [-6.043, -9.469, -9.458], [-4.102, -2.088, -8.604], [-8.241, -10.036, -8.432], [-7.986, -5.972, -8.369], [-3.886, -5.98, -8.328], [-8.023, -1.941, -8.253], [-4.002, -9.957, -8.142], [-8.05, -7.983, -7.055], [-8.013, -3.994, -7.006], [-3.956, -7.907, -6.946], [-3.998, -3.964, -7.088], [-8.054, -12.087, -7.175], [-0.06, 0.01, -6.903], [-9.977, -7.997, -5.676], [-2.018, -3.994, -5.723], [-6.024, -8.003, -5.73], [-5.989, -3.994, -5.73], [-9.995, -12.018, -5.725], [-6.11, -12.015, -5.724], [-10.005, -10.005, -4.164], [-2.001, -6.003, -4.164], [-6.003, -10.005, -4.164], [-6.003, -6.003, -4.164], [-6.003, -2.001, -4.164], [-2.001, -2.001, -4.164], [-8.004, -10.005, -2.616], [-8.004, -6.003, -2.616], [-4.002, -10.005, -2.616], [-4.002, -6.003, -2.616], [-4.002, -2.001, -2.616], [-8.004, -2.001, -2.616], [-8.004, -8.004, -1.308], [-8.004, -4.002, -1.308], [-4.002, -8.004, -1.308], [-4.002, -4.002, -1.308], [-8.004, -12.006, -1.308], [0.0, 0.0, -1.308], [-10.005, -8.004, 0.0], [-2.001, -4.002, 0.0], [-6.003, -8.004, 0.0], [-6.003, -4.002, 0.0], [-10.005, -12.006, 0.0], [-6.003, -12.006, 0.0], [-10.005, -10.005, 1.549], [-2.001, -6.003, 1.549], [-6.003, -10.005, 1.549], [-6.003, -6.003, 1.549], [-6.003, -2.001, 1.549], [-2.001, -2.001, 1.549], [-8.004, -10.005, 3.098], [-8.004, -6.003, 3.098], [-4.002, -10.005, 3.098], [-4.002, -6.003, 3.098], [-4.002, -2.001, 3.098], [-8.004, -2.001, 3.098], [-8.004, -8.004, 4.406], [-8.004, -4.002, 4.406], [-4.002, -8.004, 4.406], [-4.002, -4.002, 4.406], [-8.004, -12.006, 4.406], [0.0, 0.0, 4.406], [-10.018, -7.948, 5.722], [-2.007, -3.98, 5.747], [-5.99, -7.993, 5.73], [-6.012, -4.03, 5.694], [-10.026, -12.043, 5.676], [-5.957, -11.97, 5.727], [-9.986, -10.019, 7.158], [-6.073, -2.039, 7.231], [-5.787, -9.964, 7.321], [-1.916, -1.95, 7.306], [-6.053, -5.996, 7.299], [-2.141, -5.96, 7.345], [-7.932, -10.214, 8.566], [-4.038, -1.906, 8.694], [-8.088, -6.022, 8.863], [-7.951, -2.131, 8.905], [-4.135, -6.217, 8.949], [-3.759, -9.862, 9.011], [-4.367, -4.021, 9.58], [-8.36, -8.19, 9.601], [-7.605, -0.043, 9.823], [-10.764, -8.322, 10.76], [-1.86, -0.166, 10.959], [-8.254, -5.062, 11.047], [-7.919, -10.628, 11.142], [-3.878, -1.726, 11.306], [-6.142, -3.925, 11.416], [-6.411, -8.611, 11.48], [-2.473, -3.864, 11.453], [-8.436, -2.215, 11.813], [-4.331, -5.928, 11.817], [-6.063, -0.152, 11.884], [-4.505, -10.221, 12.087], [-8.638, -7.655, 12.38], [-9.83, -10.042, 13.222], [-1.821, -5.334, 13.18], [-5.82, -2.368, 13.174], [-1.921, -0.338, 13.294], [-5.785, -7.426, 13.365], [-7.075, -5.058, 13.88], [-3.161, -2.807, 14.029], [-7.201, -10.002, 14.108], [-3.221, -7.671, 14.127], [-7.256, -0.325, 14.254], [-8.541, -2.726, 15.002], [-4.506, -5.156, 15.01], [-4.577, -9.992, 15.069], [-8.555, -7.578, 15.072], [-4.534, -0.34, 15.101], [-5.904, -7.552, 15.994], [-1.839, -5.167, 15.911], [-5.874, -2.769, 15.919], [-1.928, -0.382, 16.042], [-9.884, -9.98, 16.007], [-7.216, -5.154, 16.847], [-3.22, -2.783, 16.868], [-7.248, -0.361, 16.964], [-7.235, -9.955, 16.923], [-3.218, -7.575, 16.902], [-4.596, -9.959, 17.858], [-8.564, -7.559, 17.848], [-4.553, -5.16, 17.758], [-8.565, -2.788, 17.824], [-4.586, -0.374, 17.831], [-5.921, -7.572, 18.812], [-1.9, -5.17, 18.768], [-5.922, -2.768, 18.77], [-1.934, -0.366, 18.83], [-9.924, -9.972, 18.781], [-7.287, -0.359, 19.696], [-7.267, -9.992, 19.732], [-3.261, -7.551, 19.667], [-7.231, -5.163, 19.663], [-3.256, -2.757, 19.668]]}}, {"contact_face": "(100)", "contact_strains_percent": [-3.3, -3.3], "area_angstrom2": 80.1, "formula": "Ga20In20Os32P46Zr43", "electron_barrier_eV": 0.63, "hole_barrier_eV": 1.1, "interface_energy_J_per_m2": 0.08, "rough_electron_barriers_at_the_semiconductors_upper_and_lower_faces_from_the_field_in_its_middle_eV": [0.34, 0.91], "k_mesh": [4, 4, 1], "largest_force_eV_per_angstrom": 0.185, "relaxation_settled": true, "thickest_mixed_layer_angstrom": 1.9, "contact_atoms": 75, "contact_atoms_over_3.6_angstrom_from_the_semiconductors": 48, "structure_from_the_learned_potential": {"lattice_angstrom": [[4.002, 8.004, 0.0], [-8.004, 4.002, 0.0], [1.594, 1.516, 40.708]], "species": ["Os", "Os", "Os", "Os", "Os", "Os", "Os", "Os", "Zr", "Zr", "Zr", "Zr", "Zr", "Zr", "Zr", "Zr", "P", "P", "P", "P", "P", "P", "Zr", "In", "In", "In", "In", "In", "P", "P", "P", "P", "P", "Ga", "Ga", "Ga", "Ga", "Ga", "P", "P", "P", "P", "P", "In", "In", "In", "In", "In", "P", "P", "P", "P", "P", "Ga", "Ga", "Ga", "Ga", "Ga", "P", "P", "P", "P", "P", "In", "In", "In", "In", "In", "P", "P", "P", "P", "P", "Ga", "Ga", "Ga", "Ga", "Ga", "P", "P", "P", "P", "P", "In", "In", "In", "In", "In", "P", "P", "P", "P", "P", "Ga", "Ga", "Ga", "Ga", "Zr", "Zr", "Ga", "P", "P", "P", "P", "P", "Zr", "Zr", "Zr", "Zr", "Zr", "Zr", "Zr", "Zr", "Os", "Os", "Os", "Os", "Os", "Os", "Os", "Os", "Zr", "Zr", "Zr", "Zr", "Zr", "Zr", "Zr", "Zr", "Os", "Os", "Os", "Os", "Os", "Os", "Os", "Os", "Zr", "Zr", "Zr", "Zr", "Zr", "Zr", "Zr", "Zr", "Os", "Os", "Os", "Os", "Os", "Os", "Os", "Os", "Zr", "Zr", "Zr", "Zr", "Zr", "Zr", "Zr", "Zr"], "cartesian_positions_angstrom": [[1.537, 5.466, -15.401], [-5.46, 6.452, -15.424], [-1.457, 4.47, -15.385], [-2.471, 7.447, -15.308], [-3.478, 10.445, -15.308], [-4.469, 3.477, -15.31], [-0.452, 1.451, -15.288], [0.526, 8.468, -15.249], [0.676, 3.479, -13.795], [-6.429, 4.447, -13.663], [-1.585, 9.444, -13.593], [-3.52, 5.488, -13.628], [-2.434, 2.616, -13.574], [2.504, 7.318, -13.574], [-4.436, 8.371, -13.497], [-0.595, 6.336, -13.411], [0.49, 8.533, -12.658], [-0.475, 1.412, -12.408], [-5.468, 6.342, -12.044], [1.536, 5.395, -11.983], [-1.981, 4.517, -11.683], [-2.607, 8.294, -11.456], [0.2, 3.348, -10.852], [-2.009, 10.298, -9.959], [-2.032, 1.275, -9.9], [-2.141, 6.312, -9.866], [-5.818, 5.103, -9.818], [1.997, 6.468, -9.718], [0.074, 2.086, -8.459], [0.006, 9.981, -8.388], [-0.088, 6.042, -8.338], [-3.968, 9.992, -8.328], [-4.027, 5.961, -8.256], [-3.926, 3.943, -7.016], [-4.04, 8.009, -7.012], [0.021, -0.022, -7.032], [-0.0, 4.044, -7.036], [-0.038, 8.046, -7.009], [-5.975, 4.007, -5.736], [1.978, 4.009, -5.719], [2.006, 8.018, -5.738], [-1.965, 3.981, -5.704], [-2.026, 8.002, -5.708], [-2.001, 10.005, -4.164], [-6.003, 6.003, -4.164], [2.001, 6.003, -4.164], [-2.001, 2.001, -4.164], [-2.001, 6.003, -4.164], [0.0, 10.005, -2.616], [-4.002, 6.003, -2.616], [-4.002, 10.005, -2.616], [0.0, 2.001, -2.616], [0.0, 6.003, -2.616], [-4.002, 4.002, -1.308], [-4.002, 8.004, -1.308], [0.0, 0.0, -1.308], [0.0, 4.002, -1.308], [0.0, 8.004, -1.308], [-6.003, 4.002, 0.0], [2.001, 4.002, 0.0], [2.001, 8.004, 0.0], [-2.001, 4.002, 0.0], [-2.001, 8.004, 0.0], [-2.001, 10.005, 1.549], [-6.003, 6.003, 1.549], [2.001, 6.003, 1.549], [-2.001, 2.001, 1.549], [-2.001, 6.003, 1.549], [0.0, 10.005, 3.098], [-4.002, 6.003, 3.098], [-4.002, 10.005, 3.098], [0.0, 2.001, 3.098], [0.0, 6.003, 3.098], [-4.002, 4.002, 4.406], [-4.002, 8.004, 4.406], [0.0, 0.0, 4.406], [0.0, 4.002, 4.406], [0.0, 8.004, 4.406], [-5.987, 3.93, 5.728], [1.992, 4.075, 5.747], [1.981, 8.017, 5.685], [-1.998, 3.972, 5.685], [-1.983, 8.012, 5.772], [-6.021, 5.994, 7.156], [-1.846, 5.935, 7.211], [-1.987, 1.993, 7.229], [1.982, 6.121, 7.316], [-1.952, 9.988, 7.388], [-3.95, 5.993, 8.704], [-0.012, 1.714, 8.801], [-4.022, 10.082, 8.884], [0.011, 5.904, 8.961], [-3.876, 1.956, 9.002], [0.825, 3.784, 9.714], [-4.717, 8.024, 9.783], [-4.329, 4.033, 9.998], [3.81, 7.791, 10.596], [-1.97, 6.615, 10.622], [-1.65, 2.267, 10.912], [-0.406, 8.929, 11.338], [-5.971, 3.686, 11.698], [-2.766, 4.48, 11.771], [0.698, 3.005, 11.961], [-3.829, 8.002, 11.971], [0.126, 6.115, 12.571], [-4.881, 5.852, 13.359], [0.236, 0.935, 13.497], [2.144, 4.79, 13.531], [-3.957, 2.97, 13.592], [1.269, 8.124, 13.587], [-2.887, 9.96, 13.62], [-0.959, 3.97, 13.704], [-1.99, 7.046, 13.731], [3.142, 6.978, 15.244], [0.133, 6.006, 15.263], [-0.876, 8.988, 15.307], [1.142, 2.954, 15.308], [-5.881, 3.973, 15.336], [-2.911, 4.995, 15.361], [-1.867, 1.989, 15.354], [-3.901, 7.99, 15.39], [2.118, 4.978, 16.958], [-4.882, 5.974, 16.982], [-1.873, 6.991, 17.012], [-0.875, 3.982, 17.006], [0.139, 0.977, 16.982], [-2.89, 9.995, 17.008], [-3.888, 2.979, 17.006], [1.148, 7.984, 16.964], [3.124, 6.982, 18.661], [-3.883, 7.98, 18.678], [-0.87, 8.981, 18.668], [0.129, 5.982, 18.653], [1.123, 2.976, 18.676], [-5.88, 3.98, 18.688], [-2.878, 4.976, 18.682], [-1.873, 1.975, 18.68], [2.125, 4.979, 20.325], [-4.878, 5.976, 20.341], [-1.87, 6.979, 20.341], [-0.874, 3.974, 20.357], [0.124, 0.979, 20.358], [-2.874, 9.985, 20.348], [-3.871, 2.975, 20.358], [1.132, 7.982, 20.341], [3.128, 6.984, 22.009], [-3.874, 7.976, 22.002], [-0.868, 8.98, 22.016], [0.126, 5.977, 22.001], [1.12, 2.971, 22.029], [-5.878, 3.975, 22.027], [-2.874, 4.97, 22.029], [-1.875, 1.975, 22.046], [2.133, 4.98, 23.649], [-4.882, 5.963, 23.681], [-1.867, 6.977, 23.676], [-0.875, 3.971, 23.731], [0.119, 0.976, 23.743], [-2.856, 9.986, 23.693], [-3.871, 2.971, 23.729], [1.12, 7.989, 23.721]]}, "structure_relaxed_in_r2scan": {"lattice_angstrom": [[4.002, 8.004, 0.0], [-8.004, 4.002, 0.0], [1.503, 1.622, 40.828]], "species": ["Os", "Os", "Os", "Os", "Os", "Os", "Os", "Os", "Zr", "Zr", "Zr", "Zr", "Zr", "Zr", "Zr", "Zr", "P", "P", "P", "P", "P", "P", "Zr", "In", "In", "In", "In", "In", "P", "P", "P", "P", "P", "Ga", "Ga", "Ga", "Ga", "Ga", "P", "P", "P", "P", "P", "In", "In", "In", "In", "In", "P", "P", "P", "P", "P", "Ga", "Ga", "Ga", "Ga", "Ga", "P", "P", "P", "P", "P", "In", "In", "In", "In", "In", "P", "P", "P", "P", "P", "Ga", "Ga", "Ga", "Ga", "Ga", "P", "P", "P", "P", "P", "In", "In", "In", "In", "In", "P", "P", "P", "P", "P", "Ga", "Ga", "Ga", "Ga", "Zr", "Zr", "Ga", "P", "P", "P", "P", "P", "Zr", "Zr", "Zr", "Zr", "Zr", "Zr", "Zr", "Zr", "Os", "Os", "Os", "Os", "Os", "Os", "Os", "Os", "Zr", "Zr", "Zr", "Zr", "Zr", "Zr", "Zr", "Zr", "Os", "Os", "Os", "Os", "Os", "Os", "Os", "Os", "Zr", "Zr", "Zr", "Zr", "Zr", "Zr", "Zr", "Zr", "Os", "Os", "Os", "Os", "Os", "Os", "Os", "Os", "Zr", "Zr", "Zr", "Zr", "Zr", "Zr", "Zr", "Zr"], "cartesian_positions_angstrom": [[1.61, 5.341, -15.421], [-5.377, 6.348, -15.496], [-1.376, 4.339, -15.437], [-2.388, 7.331, -15.363], [-3.414, 10.35, -15.38], [-4.387, 3.36, -15.35], [-0.372, 1.343, -15.438], [0.62, 8.364, -15.348], [0.769, 3.303, -13.808], [-6.428, 4.393, -13.756], [-1.521, 9.325, -13.71], [-3.466, 5.364, -13.731], [-2.259, 2.487, -13.6], [2.625, 7.309, -13.626], [-4.382, 8.309, -13.57], [-0.434, 6.149, -13.573], [0.521, 8.404, -12.754], [-0.398, 1.314, -12.055], [-5.377, 6.24, -12.078], [1.668, 5.335, -12.061], [-1.928, 4.565, -11.735], [-2.674, 8.48, -11.447], [0.221, 3.452, -10.834], [-2.066, 10.37, -9.881], [-2.001, 1.178, -9.838], [-2.199, 6.405, -9.965], [-5.836, 5.137, -9.816], [1.996, 6.374, -9.736], [0.054, 2.105, -8.452], [0.017, 9.983, -8.402], [-0.139, 6.016, -8.392], [-4.006, 9.982, -8.25], [-4.013, 5.984, -8.255], [-3.916, 3.957, -7.035], [-4.053, 7.99, -6.981], [-0.003, -0.004, -7.008], [-0.031, 4.04, -7.043], [-0.047, 8.024, -7.049], [-5.972, 4.011, -5.735], [1.954, 4.013, -5.703], [1.976, 8.019, -5.725], [-1.978, 3.988, -5.686], [-2.024, 8.001, -5.702], [-2.001, 10.005, -4.164], [-6.003, 6.003, -4.164], [2.001, 6.003, -4.164], [-2.001, 2.001, -4.164], [-2.001, 6.003, -4.164], [0.0, 10.005, -2.616], [-4.002, 6.003, -2.616], [-4.002, 10.005, -2.616], [0.0, 2.001, -2.616], [0.0, 6.003, -2.616], [-4.002, 4.002, -1.308], [-4.002, 8.004, -1.308], [0.0, 0.0, -1.308], [0.0, 4.002, -1.308], [0.0, 8.004, -1.308], [-6.003, 4.002, 0.0], [2.001, 4.002, 0.0], [2.001, 8.004, 0.0], [-2.001, 4.002, 0.0], [-2.001, 8.004, 0.0], [-2.001, 10.005, 1.549], [-6.003, 6.003, 1.549], [2.001, 6.003, 1.549], [-2.001, 2.001, 1.549], [-2.001, 6.003, 1.549], [0.0, 10.005, 3.098], [-4.002, 6.003, 3.098], [-4.002, 10.005, 3.098], [0.0, 2.001, 3.098], [0.0, 6.003, 3.098], [-4.002, 4.002, 4.406], [-4.002, 8.004, 4.406], [0.0, 0.0, 4.406], [0.0, 4.002, 4.406], [0.0, 8.004, 4.406], [-5.989, 3.932, 5.731], [1.997, 4.072, 5.751], [1.986, 8.029, 5.686], [-2.009, 3.957, 5.659], [-1.993, 8.03, 5.752], [-5.983, 5.988, 7.172], [-1.88, 5.932, 7.162], [-1.989, 2.007, 7.248], [2.018, 6.13, 7.32], [-1.963, 9.987, 7.411], [-3.939, 6.028, 8.73], [0.005, 1.786, 8.789], [-4.012, 10.124, 8.935], [-0.017, 5.942, 8.842], [-3.891, 1.989, 9.012], [0.825, 3.87, 9.707], [-4.671, 8.045, 9.836], [-4.299, 4.073, 10.029], [3.867, 7.853, 10.651], [-1.771, 6.618, 10.709], [-1.572, 2.324, 10.909], [-0.302, 8.954, 11.291], [-5.906, 3.769, 11.803], [-2.722, 4.478, 11.796], [0.746, 2.998, 11.953], [-3.794, 7.98, 12.027], [0.21, 6.154, 12.234], [-4.897, 5.876, 13.41], [0.228, 0.936, 13.567], [2.125, 4.816, 13.547], [-3.933, 2.994, 13.651], [1.195, 8.031, 13.681], [-2.88, 9.932, 13.664], [-0.912, 3.995, 13.716], [-1.951, 6.967, 13.785], [3.136, 6.958, 15.273], [0.127, 5.979, 15.348], [-0.873, 8.973, 15.339], [1.137, 2.951, 15.325], [-5.886, 3.956, 15.367], [-2.908, 4.97, 15.38], [-1.864, 1.973, 15.333], [-3.891, 7.982, 15.385], [2.128, 4.966, 16.988], [-4.883, 5.969, 17.001], [-1.881, 6.974, 17.044], [-0.878, 3.966, 17.028], [0.129, 0.966, 17.0], [-2.882, 9.979, 17.024], [-3.884, 2.967, 17.028], [1.135, 7.971, 17.012], [3.123, 6.973, 18.698], [-3.884, 7.97, 18.713], [-0.873, 8.973, 18.707], [0.129, 5.972, 18.702], [1.12, 2.967, 18.702], [-5.884, 3.971, 18.716], [-2.88, 4.966, 18.716], [-1.876, 1.964, 18.712], [2.123, 4.968, 20.373], [-4.885, 5.965, 20.378], [-1.88, 6.97, 20.382], [-0.878, 3.968, 20.391], [0.12, 0.967, 20.386], [-2.88, 9.971, 20.383], [-3.882, 2.965, 20.398], [1.122, 7.969, 20.391], [3.123, 6.979, 22.056], [-3.878, 7.968, 22.053], [-0.876, 8.974, 22.072], [0.118, 5.972, 22.047], [1.113, 2.964, 22.067], [-5.884, 3.966, 22.065], [-2.88, 4.962, 22.069], [-1.882, 1.969, 22.081], [2.124, 4.979, 23.709], [-4.883, 5.95, 23.731], [-1.879, 6.966, 23.74], [-0.886, 3.974, 23.783], [0.11, 0.961, 23.779], [-2.871, 9.981, 23.76], [-3.879, 2.968, 23.788], [1.115, 7.977, 23.788]]}}, {"contact_face": "(110)", "contact_strains_percent": [5.9, -0.1], "area_angstrom2": 96.1, "formula": "Ga24In24Os33P54Zr39", "electron_barrier_eV": 0.94, "hole_barrier_eV": 0.8, "interface_energy_J_per_m2": 0.52, "rough_electron_barriers_at_the_semiconductors_upper_and_lower_faces_from_the_field_in_its_middle_eV": [0.66, 1.22], "k_mesh": [6, 2, 1], "largest_force_eV_per_angstrom": 0.081, "relaxation_settled": true, "thickest_mixed_layer_angstrom": 3.1, "contact_atoms": 72, "contact_atoms_over_3.6_angstrom_from_the_semiconductors": 36, "structure_from_the_learned_potential": {"lattice_angstrom": [[4.002, 4.002, 0.0], [-12.006, 12.006, 0.0], [-6.339, 3.909, 37.632]], "species": ["Zr", "Zr", "Zr", "Zr", "Zr", "Os", "Os", "Os", "Os", "Os", "Os", "Zr", "P", "P", "P", "Os", "Os", "Os", "Zr", "Zr", "Zr", "Zr", "Zr", "Zr", "Os", "P", "P", "P", "In", "Zr", "In", "In", "In", "In", "In", "P", "P", "P", "P", "P", "P", "Ga", "Ga", "Ga", "Ga", "Ga", "Ga", "P", "P", "P", "P", "P", "P", "In", "In", "In", "In", "In", "In", "P", "P", "P", "P", "P", "P", "Ga", "Ga", "Ga", "Ga", "Ga", "Ga", "P", "P", "P", "P", "P", "P", "In", "In", "In", "In", "In", "In", "P", "P", "P", "P", "P", "P", "Ga", "Ga", "Ga", "Ga", "Ga", "Ga", "P", "P", "P", "P", "P", "P", "In", "In", "In", "In", "In", "In", "P", "P", "P", "P", "P", "P", "Ga", "Ga", "Ga", "Ga", "Ga", "Ga", "Zr", "Zr", "P", "P", "P", "P", "P", "Os", "Zr", "Zr", "Zr", "Zr", "Os", "Zr", "Os", "Zr", "Os", "Os", "P", "Os", "Os", "Os", "Os", "Os", "Zr", "Os", "Zr", "Zr", "Zr", "Zr", "Zr", "Zr", "Os", "Zr", "Os", "Zr", "Os", "Zr", "Os", "Zr", "Os", "Zr", "Os", "Zr", "Os", "Zr", "Os", "Zr", "Os", "Zr", "Os", "Zr", "Os", "Zr", "Os"], "cartesian_positions_angstrom": [[-7.372, 14.747, -15.482], [-2.163, 3.926, -15.458], [1.207, 3.336, -15.428], [-1.477, 8.578, -15.42], [-4.811, 9.202, -15.351], [-9.407, 12.726, -15.38], [-6.836, 7.205, -15.322], [-0.767, 1.348, -15.384], [-0.147, 5.936, -15.357], [-3.483, 6.553, -15.328], [-6.118, 11.976, -15.279], [-8.184, 9.955, -15.169], [3.129, 3.659, -13.576], [-6.605, 8.734, -13.39], [-9.518, 11.336, -13.261], [-0.689, 3.631, -13.294], [-2.938, 8.857, -13.25], [-3.828, 4.197, -13.076], [-7.477, 13.202, -13.032], [-1.809, 6.198, -13.035], [-4.647, 11.138, -12.951], [1.427, 5.524, -12.953], [-5.002, 6.85, -12.886], [1.01, 1.56, -12.879], [-7.512, 10.53, -12.294], [-2.068, 3.924, -11.467], [-1.585, 8.359, -11.443], [-6.3, 12.025, -11.02], [3.393, 3.471, -10.981], [-9.654, 10.343, -10.449], [-6.23, 9.415, -9.964], [-1.986, 6.11, -9.826], [-6.073, 6.426, -9.833], [2.06, 5.845, -9.786], [-10.042, 13.369, -9.709], [-7.775, 14.045, -8.459], [-4.145, 9.979, -8.425], [-4.027, 6.041, -8.32], [-8.154, 9.976, -8.332], [0.015, 6.006, -8.283], [0.024, 2.038, -8.217], [-8.09, 7.984, -7.048], [-7.948, 12.032, -7.095], [-3.995, 4.037, -7.018], [-4.004, 8.043, -7.027], [0.016, -0.054, -7.023], [0.016, 4.023, -6.951], [-6.02, 11.994, -5.694], [-9.965, 12.013, -5.736], [-2.001, 8.014, -5.719], [-6.035, 7.996, -5.742], [2.027, 4.0, -5.692], [-2.007, 4.008, -5.7], [-6.003, 10.005, -4.164], [-10.005, 10.005, -4.164], [-2.001, 6.003, -4.164], [-6.003, 6.003, -4.164], [-10.005, 14.007, -4.164], [-2.001, 2.001, -4.164], [-4.002, 10.005, -2.616], [-8.004, 10.005, -2.616], [0.0, 6.003, -2.616], [-4.002, 6.003, -2.616], [-8.004, 14.007, -2.616], [0.0, 2.001, -2.616], [-8.004, 8.004, -1.308], [-8.004, 12.006, -1.308], [-4.002, 4.002, -1.308], [-4.002, 8.004, -1.308], [0.0, 0.0, -1.308], [0.0, 4.002, -1.308], [-6.003, 12.006, 0.0], [-10.005, 12.006, 0.0], [-2.001, 8.004, 0.0], [-6.003, 8.004, 0.0], [2.001, 4.002, 0.0], [-2.001, 4.002, 0.0], [-6.003, 10.005, 1.549], [-10.005, 10.005, 1.549], [-2.001, 6.003, 1.549], [-6.003, 6.003, 1.549], [-10.005, 14.007, 1.549], [-2.001, 2.001, 1.549], [-4.002, 10.005, 3.098], [-8.004, 10.005, 3.098], [0.0, 6.003, 3.098], [-4.002, 6.003, 3.098], [-8.004, 14.007, 3.098], [0.0, 2.001, 3.098], [-8.004, 8.004, 4.406], [-8.004, 12.006, 4.406], [-4.002, 4.002, 4.406], [-4.002, 8.004, 4.406], [0.0, 0.0, 4.406], [0.0, 4.002, 4.406], [-5.978, 11.945, 5.676], [-10.019, 12.109, 5.644], [-1.995, 7.927, 5.782], [-6.005, 7.981, 5.722], [2.001, 4.112, 5.716], [-2.017, 3.994, 5.776], [-9.983, 10.042, 6.998], [1.924, 2.106, 7.191], [-5.851, 9.976, 7.29], [-5.992, 5.991, 7.28], [1.924, 6.037, 7.415], [-2.007, 5.928, 7.444], [-8.036, 10.19, 8.518], [-7.94, 14.168, 8.58], [-3.909, 9.193, 8.745], [0.034, 2.152, 8.854], [-4.12, 5.537, 9.032], [-0.02, 5.742, 9.104], [-8.058, 12.195, 9.731], [-11.83, 12.101, 9.9], [-0.14, 7.61, 10.528], [0.229, 3.85, 10.622], [-4.997, 9.574, 10.801], [-3.414, 6.82, 10.836], [-8.91, 9.578, 10.92], [-2.276, 9.502, 11.031], [-6.786, 8.105, 11.198], [-6.367, 11.405, 11.241], [-9.886, 11.969, 11.268], [2.476, 4.106, 11.428], [-2.254, 4.387, 11.94], [-4.317, 4.957, 13.012], [-7.89, 12.678, 13.098], [1.584, 5.91, 13.085], [-4.914, 7.729, 13.099], [0.812, 1.257, 13.126], [-6.788, 9.87, 13.159], [-1.785, 6.678, 13.154], [-0.345, 3.874, 13.195], [-4.521, 11.602, 13.185], [-9.9, 10.551, 13.27], [2.802, 3.143, 13.462], [-2.723, 9.62, 13.586], [-6.213, 12.171, 15.404], [-0.106, 6.199, 15.419], [-6.762, 7.537, 15.416], [-0.811, 1.571, 15.447], [-3.423, 6.847, 15.452], [-2.119, 4.208, 15.359], [-9.508, 12.875, 15.475], [-8.206, 10.189, 15.419], [1.195, 3.559, 15.517], [-7.485, 14.891, 15.512], [-4.812, 9.547, 15.504], [-1.38, 8.836, 15.581], [1.552, 5.877, 17.756], [-0.482, 3.878, 17.746], [0.862, 1.204, 17.76], [2.852, 3.206, 17.778], [-1.77, 6.502, 17.732], [-3.736, 4.514, 17.738], [-4.489, 11.866, 17.703], [-6.48, 9.847, 17.699], [-5.119, 7.21, 17.723], [-3.128, 9.208, 17.722], [-7.831, 12.518, 17.717], [-9.828, 10.511, 17.739], [1.183, 3.538, 20.075], [-0.823, 1.519, 20.065], [-7.497, 14.849, 20.0], [-9.504, 12.839, 20.008], [-2.092, 4.181, 20.03], [-0.08, 6.202, 20.017], [-4.801, 9.534, 19.963], [-6.794, 7.533, 19.961], [-1.433, 8.897, 19.958], [-3.432, 6.888, 19.97], [-8.155, 10.178, 19.958], [-6.157, 12.172, 19.953]]}, "structure_relaxed_in_r2scan": {"lattice_angstrom": [[4.002, 4.002, 0.0], [-12.006, 12.006, 0.0], [-6.331, 3.944, 37.644]], "species": ["Zr", "Zr", "Zr", "Zr", "Zr", "Os", "Os", "Os", "Os", "Os", "Os", "Zr", "P", "P", "P", "Os", "Os", "Os", "Zr", "Zr", "Zr", "Zr", "Zr", "Zr", "Os", "P", "P", "P", "In", "Zr", "In", "In", "In", "In", "In", "P", "P", "P", "P", "P", "P", "Ga", "Ga", "Ga", "Ga", "Ga", "Ga", "P", "P", "P", "P", "P", "P", "In", "In", "In", "In", "In", "In", "P", "P", "P", "P", "P", "P", "Ga", "Ga", "Ga", "Ga", "Ga", "Ga", "P", "P", "P", "P", "P", "P", "In", "In", "In", "In", "In", "In", "P", "P", "P", "P", "P", "P", "Ga", "Ga", "Ga", "Ga", "Ga", "Ga", "P", "P", "P", "P", "P", "P", "In", "In", "In", "In", "In", "In", "P", "P", "P", "P", "P", "P", "Ga", "Ga", "Ga", "Ga", "Ga", "Ga", "Zr", "Zr", "P", "P", "P", "P", "P", "Os", "Zr", "Zr", "Zr", "Zr", "Os", "Zr", "Os", "Zr", "Os", "Os", "P", "Os", "Os", "Os", "Os", "Os", "Zr", "Os", "Zr", "Zr", "Zr", "Zr", "Zr", "Zr", "Os", "Zr", "Os", "Zr", "Os", "Zr", "Os", "Zr", "Os", "Zr", "Os", "Zr", "Os", "Zr", "Os", "Zr", "Os", "Zr", "Os", "Zr", "Os", "Zr", "Os"], "cartesian_positions_angstrom": [[-7.39, 14.753, -15.458], [-2.214, 3.911, -15.446], [1.156, 3.309, -15.407], [-1.493, 8.559, -15.414], [-4.833, 9.167, -15.362], [-9.395, 12.756, -15.374], [-6.866, 7.177, -15.33], [-0.821, 1.328, -15.38], [-0.181, 5.92, -15.37], [-3.514, 6.542, -15.355], [-6.169, 11.929, -15.238], [-8.208, 9.888, -15.176], [3.076, 3.634, -13.537], [-6.636, 8.706, -13.352], [-9.486, 11.383, -13.294], [-0.712, 3.634, -13.284], [-3.005, 8.801, -13.249], [-3.859, 4.182, -13.067], [-7.51, 13.32, -12.935], [-1.853, 6.184, -13.045], [-4.65, 11.156, -12.918], [1.401, 5.536, -12.944], [-5.055, 6.804, -12.885], [0.929, 1.504, -12.846], [-7.454, 10.56, -12.313], [-2.088, 3.924, -11.454], [-1.624, 8.332, -11.43], [-6.302, 12.116, -11.027], [3.432, 3.538, -10.929], [-9.584, 10.4, -10.465], [-6.22, 9.438, -10.005], [-1.999, 6.094, -9.804], [-6.086, 6.451, -9.846], [2.06, 5.834, -9.777], [-9.939, 13.361, -9.674], [-7.717, 14.049, -8.43], [-4.142, 9.975, -8.433], [-4.041, 6.034, -8.316], [-8.123, 9.979, -8.324], [0.019, 6.001, -8.285], [0.056, 2.027, -8.241], [-8.081, 7.976, -7.053], [-7.916, 12.029, -7.081], [-3.997, 4.034, -7.014], [-4.007, 8.042, -7.027], [0.037, -0.05, -7.014], [0.02, 4.006, -6.956], [-5.999, 11.995, -5.681], [-9.945, 12.016, -5.733], [-2.005, 8.013, -5.717], [-6.035, 7.995, -5.739], [2.033, 4.003, -5.696], [-2.003, 4.006, -5.702], [-6.003, 10.005, -4.164], [-10.005, 10.005, -4.164], [-2.001, 6.003, -4.164], [-6.003, 6.003, -4.164], [-10.005, 14.007, -4.164], [-2.001, 2.001, -4.164], [-4.002, 10.005, -2.616], [-8.004, 10.005, -2.616], [0.0, 6.003, -2.616], [-4.002, 6.003, -2.616], [-8.004, 14.007, -2.616], [0.0, 2.001, -2.616], [-8.004, 8.004, -1.308], [-8.004, 12.006, -1.308], [-4.002, 4.002, -1.308], [-4.002, 8.004, -1.308], [0.0, 0.0, -1.308], [0.0, 4.002, -1.308], [-6.003, 12.006, 0.0], [-10.005, 12.006, 0.0], [-2.001, 8.004, 0.0], [-6.003, 8.004, 0.0], [2.001, 4.002, 0.0], [-2.001, 4.002, 0.0], [-6.003, 10.005, 1.549], [-10.005, 10.005, 1.549], [-2.001, 6.003, 1.549], [-6.003, 6.003, 1.549], [-10.005, 14.007, 1.549], [-2.001, 2.001, 1.549], [-4.002, 10.005, 3.098], [-8.004, 10.005, 3.098], [0.0, 6.003, 3.098], [-4.002, 6.003, 3.098], [-8.004, 14.007, 3.098], [0.0, 2.001, 3.098], [-8.004, 8.004, 4.406], [-8.004, 12.006, 4.406], [-4.002, 4.002, 4.406], [-4.002, 8.004, 4.406], [0.0, 0.0, 4.406], [0.0, 4.002, 4.406], [-5.98, 11.942, 5.686], [-10.018, 12.111, 5.645], [-1.99, 7.941, 5.777], [-6.008, 7.972, 5.724], [2.005, 4.127, 5.71], [-2.014, 3.991, 5.776], [-9.999, 10.044, 7.018], [1.948, 2.119, 7.179], [-5.859, 9.958, 7.288], [-6.0, 5.991, 7.304], [1.939, 6.04, 7.433], [-1.993, 5.936, 7.429], [-8.038, 10.157, 8.518], [-7.95, 14.187, 8.607], [-3.917, 9.14, 8.734], [0.078, 2.166, 8.853], [-4.103, 5.51, 9.017], [-0.017, 5.728, 9.106], [-8.048, 12.176, 9.693], [-11.774, 12.126, 9.904], [-0.147, 7.598, 10.516], [0.277, 3.832, 10.653], [-4.995, 9.619, 10.773], [-3.385, 6.752, 10.836], [-8.814, 9.587, 10.958], [-2.287, 9.492, 11.017], [-6.729, 8.096, 11.22], [-6.34, 11.456, 11.208], [-9.854, 11.955, 11.296], [2.533, 4.25, 11.421], [-2.251, 4.428, 11.904], [-4.295, 4.923, 12.992], [-7.882, 12.654, 13.099], [1.562, 5.966, 13.068], [-4.891, 7.71, 13.117], [0.784, 1.255, 13.126], [-6.751, 9.872, 13.206], [-1.786, 6.678, 13.122], [-0.388, 3.887, 13.185], [-4.513, 11.564, 13.145], [-9.911, 10.5, 13.275], [2.721, 3.105, 13.426], [-2.753, 9.578, 13.551], [-6.226, 12.2, 15.416], [-0.133, 6.214, 15.433], [-6.776, 7.55, 15.436], [-0.838, 1.594, 15.453], [-3.43, 6.862, 15.451], [-2.127, 4.215, 15.385], [-9.533, 12.888, 15.471], [-8.224, 10.196, 15.418], [1.181, 3.575, 15.502], [-7.515, 14.904, 15.479], [-4.837, 9.572, 15.489], [-1.371, 8.853, 15.56], [1.534, 5.888, 17.756], [-0.495, 3.89, 17.765], [0.835, 1.22, 17.752], [2.819, 3.221, 17.787], [-1.79, 6.518, 17.738], [-3.746, 4.526, 17.765], [-4.512, 11.88, 17.697], [-6.504, 9.855, 17.707], [-5.141, 7.225, 17.725], [-3.134, 9.214, 17.736], [-7.856, 12.528, 17.698], [-9.856, 10.533, 17.744], [1.164, 3.543, 20.084], [-0.848, 1.529, 20.072], [-7.514, 14.854, 19.996], [-9.52, 12.853, 20.01], [-2.106, 4.202, 20.066], [-0.099, 6.222, 20.029], [-4.823, 9.541, 19.976], [-6.824, 7.537, 19.972], [-1.444, 8.92, 19.977], [-3.448, 6.906, 19.979], [-8.174, 10.194, 19.977], [-6.179, 12.189, 19.952]]}}, {"contact_face": "(110)", "contact_strains_percent": [5.9, -0.1], "area_angstrom2": 96.1, "formula": "Ga24In24Os32P56Zr37", "electron_barrier_eV": 0.76, "hole_barrier_eV": 0.98, "interface_energy_J_per_m2": 0.61, "rough_electron_barriers_at_the_semiconductors_upper_and_lower_faces_from_the_field_in_its_middle_eV": [1.01, 0.5], "k_mesh": [4, 2, 1], "largest_force_eV_per_angstrom": 0.114, "relaxation_settled": true, "thickest_mixed_layer_angstrom": 3.1, "contact_atoms": 69, "contact_atoms_over_3.6_angstrom_from_the_semiconductors": 33, "structure_from_the_learned_potential": {"lattice_angstrom": [[8.004, 0.0, 0.0], [0.0, 12.006, 0.0], [1.825, -1.752, 37.306]], "species": ["Zr", "Zr", "Zr", "Zr", "Zr", "Os", "Os", "Zr", "Os", "Os", "Os", "Os", "P", "Os", "Os", "Os", "Zr", "Zr", "Zr", "Zr", "P", "Zr", "P", "Os", "Zr", "P", "P", "P", "P", "Zr", "In", "In", "In", "In", "In", "In", "P", "P", "P", "P", "P", "P", "Ga", "Ga", "Ga", "Ga", "Ga", "Ga", "P", "P", "P", "P", "P", "P", "In", "In", "In", "In", "In", "In", "P", "P", "P", "P", "P", "P", "Ga", "Ga", "Ga", "Ga", "Ga", "Ga", "P", "P", "P", "P", "P", "P", "In", "In", "In", "In", "In", "In", "P", "P", "P", "P", "P", "P", "Ga", "Ga", "Ga", "Ga", "Ga", "Ga", "P", "P", "P", "P", "P", "P", "In", "In", "In", "In", "In", "In", "P", "P", "P", "P", "P", "P", "Ga", "Ga", "Ga", "Ga", "Ga", "Ga", "P", "P", "P", "P", "P", "Zr", "Os", "Zr", "Zr", "Zr", "Zr", "Zr", "Os", "P", "Os", "Os", "P", "Os", "Zr", "Os", "Os", "Os", "Os", "Zr", "Zr", "Zr", "Os", "Zr", "Zr", "Zr", "Zr", "Zr", "Zr", "Zr", "Zr", "Os", "Os", "Os", "Os", "Os", "Os", "Zr", "Zr", "Zr", "Zr", "Zr", "Zr", "Os", "Os", "Os", "Os", "Os", "Os"], "cartesian_positions_angstrom": [[5.313, 4.085, -15.178], [2.608, 6.042, -15.241], [2.801, 11.885, -15.052], [5.432, 9.961, -15.189], [0.011, 7.978, -15.193], [2.69, 8.948, -15.218], [5.362, 7.01, -15.213], [0.138, 1.953, -15.114], [5.658, 0.74, -15.217], [0.12, 10.916, -15.163], [7.955, 4.975, -15.152], [2.592, 3.244, -15.062], [4.201, 1.934, -13.949], [6.355, 2.717, -13.158], [1.199, 6.916, -13.027], [6.812, 9.044, -12.991], [4.005, 7.992, -12.929], [1.433, 9.963, -12.867], [6.563, 5.985, -12.872], [6.894, 11.923, -12.734], [3.583, 5.378, -12.887], [1.162, 4.114, -12.696], [4.562, 10.57, -12.734], [2.355, 1.53, -12.562], [4.244, 3.264, -11.594], [1.106, 0.053, -11.227], [6.964, 3.863, -11.19], [2.136, 8.001, -11.157], [5.854, 7.85, -11.152], [3.789, 0.047, -10.796], [6.301, 10.165, -10.154], [6.376, 1.467, -9.988], [1.92, 5.694, -10.027], [1.702, 2.576, -9.972], [6.083, 5.829, -9.658], [1.827, 9.972, -9.619], [4.016, 2.026, -8.654], [4.11, 10.122, -8.514], [3.928, 5.971, -8.389], [0.098, 5.964, -8.23], [8.026, 1.997, -8.19], [7.871, 10.0, -8.159], [0.058, 0.004, -6.926], [-0.033, 4.005, -6.929], [-0.015, 7.967, -6.952], [4.04, 12.054, -7.108], [3.982, 3.994, -7.077], [4.005, 8.021, -7.118], [6.002, 0.025, -5.732], [5.946, 3.991, -5.713], [5.959, 8.0, -5.731], [2.084, 12.011, -5.723], [2.014, 3.973, -5.717], [2.031, 8.02, -5.742], [6.003, 10.005, -4.164], [6.003, 2.001, -4.164], [6.003, 6.003, -4.164], [2.001, 10.005, -4.164], [2.001, 2.001, -4.164], [2.001, 6.003, -4.164], [8.004, 10.005, -2.616], [0.0, 2.001, -2.616], [0.0, 6.003, -2.616], [4.002, 10.005, -2.616], [4.002, 2.001, -2.616], [4.002, 6.003, -2.616], [0.0, 0.0, -1.308], [0.0, 4.002, -1.308], [0.0, 8.004, -1.308], [4.002, 12.006, -1.308], [4.002, 4.002, -1.308], [4.002, 8.004, -1.308], [6.003, 0.0, 0.0], [6.003, 4.002, 0.0], [6.003, 8.004, 0.0], [2.001, 12.006, 0.0], [2.001, 4.002, 0.0], [2.001, 8.004, 0.0], [6.003, 10.005, 1.549], [6.003, 2.001, 1.549], [6.003, 6.003, 1.549], [2.001, 10.005, 1.549], [2.001, 2.001, 1.549], [2.001, 6.003, 1.549], [8.004, 10.005, 3.098], [0.0, 2.001, 3.098], [0.0, 6.003, 3.098], [4.002, 10.005, 3.098], [4.002, 2.001, 3.098], [4.002, 6.003, 3.098], [0.0, 0.0, 4.406], [0.0, 4.002, 4.406], [0.0, 8.004, 4.406], [4.002, 12.006, 4.406], [4.002, 4.002, 4.406], [4.002, 8.004, 4.406], [6.002, -0.009, 5.706], [6.01, 3.941, 5.725], [6.005, 8.088, 5.714], [2.005, 11.976, 5.731], [1.997, 3.947, 5.693], [1.996, 8.049, 5.698], [1.976, 6.0, 7.135], [6.034, 6.026, 7.13], [2.026, 1.964, 7.291], [6.067, 1.928, 7.33], [1.975, 10.0, 7.347], [5.941, 10.076, 7.358], [4.005, 6.06, 8.599], [0.002, 5.978, 8.689], [4.035, 1.93, 8.844], [7.958, 10.041, 8.895], [0.067, 1.827, 8.915], [3.954, 10.072, 8.98], [4.113, 4.084, 9.822], [0.113, 3.958, 9.922], [7.841, 7.943, 10.008], [3.882, 7.92, 10.04], [3.515, 0.108, 10.435], [0.355, 11.849, 10.506], [2.159, 4.224, 11.127], [6.112, 4.15, 11.259], [1.846, 8.071, 11.346], [5.857, 7.562, 11.392], [5.907, 0.052, 11.423], [4.03, 3.628, 12.842], [6.623, 5.686, 12.958], [6.999, 2.216, 12.85], [4.623, 10.066, 12.939], [1.977, 0.115, 12.936], [1.584, 6.039, 12.895], [7.432, 8.5, 13.094], [7.277, 11.288, 13.148], [1.417, 2.581, 13.497], [4.634, 0.936, 13.177], [2.035, 9.431, 13.229], [4.116, 6.2, 13.479], [5.828, 3.167, 15.264], [3.26, 8.186, 15.22], [0.515, 7.208, 15.309], [5.94, 9.307, 15.338], [0.549, 1.177, 15.376], [3.279, 11.225, 15.369], [0.458, 4.213, 15.275], [5.915, 0.194, 15.39], [3.198, 2.157, 15.387], [3.157, 5.128, 15.402], [0.642, 10.283, 15.416], [5.858, 6.277, 15.389], [4.571, 10.222, 17.63], [4.526, 4.193, 17.605], [1.908, 0.222, 17.632], [7.243, 8.235, 17.608], [1.866, 6.209, 17.567], [7.197, 2.206, 17.612], [7.227, 11.235, 17.672], [7.2, 5.189, 17.582], [4.555, 1.206, 17.668], [1.924, 9.196, 17.595], [4.553, 7.238, 17.604], [1.838, 3.198, 17.602], [3.239, 8.218, 19.86], [3.173, 2.214, 19.882], [0.628, 10.198, 19.834], [5.877, 6.23, 19.817], [0.524, 4.207, 19.847], [5.9, 0.201, 19.992], [5.907, 9.219, 19.899], [5.847, 3.234, 19.866], [3.276, 11.205, 19.955], [0.537, 7.213, 19.832], [3.18, 5.213, 19.825], [0.541, 1.197, 19.921]]}, "structure_relaxed_in_r2scan": {"lattice_angstrom": [[8.004, 0.0, 0.0], [0.0, 12.006, 0.0], [1.785, -1.759, 37.295]], "species": ["Zr", "Zr", "Zr", "Zr", "Zr", "Os", "Os", "Zr", "Os", "Os", "Os", "Os", "P", "Os", "Os", "Os", "Zr", "Zr", "Zr", "Zr", "P", "Zr", "P", "Os", "Zr", "P", "P", "P", "P", "Zr", "In", "In", "In", "In", "In", "In", "P", "P", "P", "P", "P", "P", "Ga", "Ga", "Ga", "Ga", "Ga", "Ga", "P", "P", "P", "P", "P", "P", "In", "In", "In", "In", "In", "In", "P", "P", "P", "P", "P", "P", "Ga", "Ga", "Ga", "Ga", "Ga", "Ga", "P", "P", "P", "P", "P", "P", "In", "In", "In", "In", "In", "In", "P", "P", "P", "P", "P", "P", "Ga", "Ga", "Ga", "Ga", "Ga", "Ga", "P", "P", "P", "P", "P", "P", "In", "In", "In", "In", "In", "In", "P", "P", "P", "P", "P", "P", "Ga", "Ga", "Ga", "Ga", "Ga", "Ga", "P", "P", "P", "P", "P", "Zr", "Os", "Zr", "Zr", "Zr", "Zr", "Zr", "Os", "P", "Os", "Os", "P", "Os", "Zr", "Os", "Os", "Os", "Os", "Zr", "Zr", "Zr", "Os", "Zr", "Zr", "Zr", "Zr", "Zr", "Zr", "Zr", "Zr", "Os", "Os", "Os", "Os", "Os", "Os", "Zr", "Zr", "Zr", "Zr", "Zr", "Zr", "Os", "Os", "Os", "Os", "Os", "Os"], "cartesian_positions_angstrom": [[5.347, 4.085, -15.145], [2.64, 6.07, -15.219], [2.847, 11.856, -15.066], [5.499, 9.923, -15.209], [0.069, 7.98, -15.159], [2.767, 8.989, -15.205], [5.402, 6.996, -15.221], [0.14, 1.95, -15.096], [5.635, 0.688, -15.218], [0.191, 10.966, -15.171], [7.996, 4.966, -15.167], [2.638, 3.286, -15.033], [4.201, 1.925, -13.932], [6.346, 2.628, -13.139], [1.185, 6.844, -13.013], [6.917, 9.087, -13.022], [4.054, 7.947, -12.907], [1.527, 9.99, -12.861], [6.552, 5.954, -12.887], [6.879, 11.89, -12.771], [3.569, 5.32, -12.86], [1.139, 4.074, -12.668], [4.474, 10.558, -12.823], [2.289, 1.538, -12.599], [4.172, 3.226, -11.544], [1.094, 0.035, -11.208], [6.896, 3.901, -11.196], [2.14, 7.977, -11.174], [5.949, 7.879, -11.19], [3.777, -0.025, -10.88], [6.3, 10.206, -10.179], [6.316, 1.456, -10.069], [1.908, 5.663, -10.066], [1.687, 2.544, -9.97], [6.105, 5.891, -9.639], [1.841, 9.911, -9.602], [4.008, 2.07, -8.657], [4.122, 10.118, -8.511], [3.923, 5.96, -8.404], [0.125, 5.973, -8.214], [7.972, 1.985, -8.23], [7.861, 9.992, -8.166], [0.042, 0.005, -6.94], [-0.046, 3.995, -6.945], [-0.018, 7.965, -6.943], [4.024, 12.063, -7.141], [3.983, 3.998, -7.079], [3.992, 8.011, -7.134], [5.986, 0.026, -5.731], [5.945, 3.994, -5.708], [5.949, 8.002, -5.726], [2.073, 12.016, -5.73], [2.004, 3.977, -5.718], [2.03, 8.018, -5.731], [6.003, 10.005, -4.164], [6.003, 2.001, -4.164], [6.003, 6.003, -4.164], [2.001, 10.005, -4.164], [2.001, 2.001, -4.164], [2.001, 6.003, -4.164], [8.004, 10.005, -2.616], [0.0, 2.001, -2.616], [0.0, 6.003, -2.616], [4.002, 10.005, -2.616], [4.002, 2.001, -2.616], [4.002, 6.003, -2.616], [0.0, 0.0, -1.308], [0.0, 4.002, -1.308], [0.0, 8.004, -1.308], [4.002, 12.006, -1.308], [4.002, 4.002, -1.308], [4.002, 8.004, -1.308], [6.003, 0.0, 0.0], [6.003, 4.002, 0.0], [6.003, 8.004, 0.0], [2.001, 12.006, 0.0], [2.001, 4.002, 0.0], [2.001, 8.004, 0.0], [6.003, 10.005, 1.549], [6.003, 2.001, 1.549], [6.003, 6.003, 1.549], [2.001, 10.005, 1.549], [2.001, 2.001, 1.549], [2.001, 6.003, 1.549], [8.004, 10.005, 3.098], [0.0, 2.001, 3.098], [0.0, 6.003, 3.098], [4.002, 10.005, 3.098], [4.002, 2.001, 3.098], [4.002, 6.003, 3.098], [0.0, 0.0, 4.406], [0.0, 4.002, 4.406], [0.0, 8.004, 4.406], [4.002, 12.006, 4.406], [4.002, 4.002, 4.406], [4.002, 8.004, 4.406], [5.998, -0.004, 5.705], [6.006, 3.948, 5.726], [6.003, 8.092, 5.718], [2.008, 11.977, 5.725], [1.997, 3.958, 5.695], [1.999, 8.05, 5.702], [1.974, 6.003, 7.155], [6.03, 6.03, 7.147], [2.024, 1.97, 7.285], [6.055, 1.93, 7.33], [1.991, 10.001, 7.353], [5.934, 10.085, 7.366], [4.0, 6.049, 8.629], [-0.003, 6.003, 8.709], [4.023, 1.925, 8.844], [7.964, 10.078, 8.878], [0.061, 1.855, 8.887], [3.959, 10.061, 8.996], [4.119, 4.058, 9.849], [0.093, 3.97, 9.936], [7.834, 7.994, 10.012], [3.86, 7.91, 10.084], [3.497, 0.1, 10.448], [0.402, 11.894, 10.484], [2.14, 4.182, 11.162], [6.11, 4.138, 11.295], [1.813, 8.127, 11.366], [5.879, 7.584, 11.415], [5.944, 0.095, 11.397], [4.009, 3.671, 12.881], [6.748, 5.708, 12.932], [6.994, 2.225, 12.894], [4.653, 10.082, 12.974], [1.97, 0.114, 12.939], [1.492, 6.063, 12.879], [7.443, 8.55, 13.098], [7.267, 11.318, 13.153], [1.425, 2.59, 13.47], [4.62, 0.922, 13.156], [2.113, 9.484, 13.262], [4.025, 6.227, 13.519], [5.819, 3.121, 15.281], [3.238, 8.174, 15.208], [0.497, 7.213, 15.322], [5.944, 9.313, 15.325], [0.569, 1.157, 15.386], [3.274, 11.235, 15.39], [0.442, 4.211, 15.264], [5.916, 0.19, 15.402], [3.2, 2.116, 15.408], [3.082, 5.011, 15.38], [0.656, 10.285, 15.409], [5.858, 6.283, 15.325], [4.568, 10.212, 17.622], [4.534, 4.202, 17.58], [1.905, 0.22, 17.653], [7.236, 8.233, 17.58], [1.875, 6.198, 17.534], [7.2, 2.207, 17.623], [7.224, 11.239, 17.673], [7.194, 5.202, 17.571], [4.558, 1.192, 17.679], [1.935, 9.186, 17.589], [4.553, 7.238, 17.598], [1.831, 3.198, 17.604], [3.233, 8.206, 19.854], [3.183, 2.224, 19.885], [0.629, 10.178, 19.832], [5.886, 6.224, 19.81], [0.531, 4.215, 19.844], [5.906, 0.2, 20.003], [5.92, 9.208, 19.863], [5.842, 3.24, 19.85], [3.278, 11.204, 19.938], [0.555, 7.189, 19.796], [3.188, 5.234, 19.8], [0.538, 1.209, 19.914]]}}], "notes_on_the_results": {"notes": ["in cells 1, 2, 3 and 4 the two interfaces together are rich in the semiconductor's anions, as the search could choose among a face's endings and add atoms; a real contact with fewer to draw on could have another barrier", "in all of its cells the two crystals have mixed, so the interface isn't abrupt: the barrier there is that of the mixed layer found, and not of the contact's own crystal and face, and the interface energy includes the heat of that reaction, as far as this thin cell and short search let it go", "the search could add or remove atoms at the chemical potentials given, as if from a reservoir, and the interface energy includes what that gained; had the two crystals been their only source, with pure elements left over or the alloy's proportions shifted, the same cells would give 1.00 J/m², or less if those elements reacted in turn", "along (001) this ordered alloy is a stack of pure planes, and the search tried only three of each face's four endings, so which parent compound's layer meets the contact, and a surplus of up to a plane, may come from that limit or from only a slight preference"]}, "run_times": ["structure search with the learned potential PET-MAD, 4 runs (161 to 174 atoms): 947 to 1,070 s each on 16 vCPUs (AMD EPYC).", "r²SCAN relaxation in our DFT code, 4 runs (161 to 174 atoms): 262 to 608 s each on 16 vCPUs (AMD EPYC).", "r²SCAN single point in our DFT code (168 atoms): 772 s on 16 vCPUs (AMD EPYC).", "r²SCAN single point in our DFT code, 2 runs (161 to 174 atoms): 145 to 305 s each on 60 vCPUs (AMD EPYC).", "r²SCAN single point in our DFT code (173 atoms): 195 s on 16 vCPUs (AMD EPYC)."]}